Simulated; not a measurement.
{"formula": "MgSe", "space_group": "F-43m", "property": "point defect", "of": {"defect": "interstitial Se"}, "method": {"name": "DD-RSH-CAM supercell at one k-point, with the atoms held where r²SCAN+rVV10 left them after a search in PBEsol, and corrected for its size", "program": "VASP 6.6.1, with our DFT code for the band gap and the permittivities, and pydefect 0.10.1 for the correction"}, "notes": ["Charges from +4 to −2 were calculated, in a supercell of 54 atoms whose images lie 12.6 Å apart. There, at one mean-value k-point, away from Γ, VASP relaxed 27 defect structures with PBEsol, and then, with r²SCAN+rVV10, the best at each charge that the defect held. A relaxation stops, often at its first step in the second functional, once it is predicted to gain under 4 meV more in the first or 8 meV in the second, and that gain is counted. One that runs out of steps may have up to 50 meV left. The size correction (after Kumagai and Oba) uses a static permittivity of 6.6.", "Each charge's spin was chosen at a k-point that splits degenerate levels, and in PBEsol unless another came close there, so a higher one may be the true one. Only the nearest neighbours are listed, so longer bonds may be left out.", "The remaining notes are on the crystal's structure and ground state.", "The gap in r²SCAN+rVV10 is typically 20 to 30% too narrow, by our tests."], "caution": "Some of these results are doubtful; see the notes after them.", "values": {"host_band_gap_eV": 4.62, "stable_charges": [2, 1, 0, -2], "transition_levels": [{"charges": "+2/+1", "above_valence_band_eV": 0.96, "below_conduction_band_eV": 3.66}, {"charges": "+1/0", "above_valence_band_eV": 1.1, "below_conduction_band_eV": 3.53}, {"charges": "0/-2", "above_valence_band_eV": 4.09, "below_conduction_band_eV": 0.53}]}, "structure": {"cell": {"a": 5.928}, "sites": [["Mg", "4a", 0, 0, 0], ["Se", "4c", 0.25, 0.25, 0.25]], "relaxed_in": "r²SCAN+rVV10", "starting_structure": "a calculated one from the Open Quantum Materials Database"}, "ground_state": {"method": "r²SCAN+rVV10", "program": "our DFT code", "energy_above_hull_meV_per_atom": 24, "magnetic_order": "none"}, "notes_on_the_results": {"notes": ["VASP then ran DD-RSH-CAM on seven of the defect's structures and on the perfect cell, with the atoms held. Those are the states that were stable in r²SCAN or might become so, and the hybrid hasn't tested any other charge. The valence-band top is the perfect cell's highest level, moved by r²SCAN's step from its k-point to the true top, and the gap of 4.6 eV is DD-RSH-CAM's by our DFT code. DD-RSH-CAM's share of exact exchange falls from 100% at short range to 24% at long range, which is the inverse of the crystal's electronic permittivity, and is half way between at 0.4 Å.", "As the Fermi level rises through the gap, the defect's charge goes from +2 to +1, then 0, then −2. (+2/+1) lies 0.96 eV above the valence-band top and 3.66 eV below the conduction-band bottom. (+1/0) lies 1.10 eV above the valence-band top and 3.53 eV below the conduction-band bottom. (0/−2) lies 4.09 eV above the valence-band top and 0.53 eV below the conduction-band bottom. It takes more than one electron at once (negative U), and there the charge −1 lies 0.63 eV higher.", "Counting from the valence-band top, the study from r²SCAN+rVV10's energies, in HSE06's gap of 3.7 eV, has (+2/+1) at 0.16 eV; (+1/0) at 0.68 eV; (0/−2) at 3.47 eV. That puts (+2/+1) 3.50 eV, (+1/0) 2.99 eV and (0/−2) 0.20 eV below HSE06's conduction-band bottom.", "At a charge of −2, it has 4 Mg at 2.44 Å. At a charge of 0, it has 1 Se at 2.43 Å and 3 Mg at 2.45 to 2.67 Å, and one Se atom has moved 1.2 Å away from it. At a charge of +1, with one unpaired electron and 68% of the atoms' spin on two Se, it has 1 Se at 2.37 Å and 3 Mg at 2.55 to 2.78 Å, and one Se atom has moved 1.2 Å away from it. At a charge of +2, it has 2 Se at 2.43 Å and 1 Mg at 2.61 Å, and one Mg atom has moved 0.9 Å away from it.", "At a charge of +3, DD-RSH-CAM leaves a force of 0.7 eV/Å, net of any in the perfect cell, on an atom of a localised state that misses being stable by 0.46 eV, so that state might gain up to some tenths of an eV by relaxing.", "The charge +1 is stable by only 0.07 eV, which is within this method's error, so it may not be stable at all.", "The remaining notes are on the crystal's structure and ground state.", "The crystal lies 24 meV per atom above another structure of this formula, a measured one (COD 9008673) in space group Fm-3m."], "on_the_method": {"known_error": "This sort of defect wasn't checked systematically, but donors' levels deeper than 0.1 eV were 0.4 eV from measured ones on average, and anion vacancies' 0.2 eV."}}, "run_times": {"this_property": ["Our DFT code, r²SCAN DFPT permittivity and Born charges with their ground state (2 atoms, 6×6×6 k-mesh, further k-points of its own for the field's response): 4 s on 4 vCPUs (AMD EPYC).", "Our DFT code, RPA@r²SCAN dielectric matrix at one q-point with its ground state (2 atoms, 2×2×2 k-mesh, 468 empty bands, 150 eV screening cutoff): 2 s on 4 vCPUs (AMD EPYC).", "Our DFT code, DD-RSH-CAM single point (2 atoms, 5×5×5 k-mesh): 3 s on 16 vCPUs (AMD EPYC).", "Our DFT code, DD-RSH-CAM's screened stand-in single point with band energies (2 atoms, 5×5×5 k-mesh, bands at 2 k-points): 13 s on 16 vCPUs (Intel Xeon).", "Our DFT code, r²SCAN single point, 2 runs (2 atoms): 3 s (9×9×9 k-mesh) and 4 s (6×6×6 k-mesh) on 4 vCPUs (AMD EPYC).", "Our DFT code, r²SCAN single point with band energies, 2 runs (2 atoms, 6×6×6 k-mesh): 3 s (bands at 45 k-points) and 5 s (bands at 2 k-points) on 4 vCPUs (AMD EPYC).", "Our DFT code, HSE06 single point with band energies (2 atoms, 5×5×5 k-mesh, bands at 2 k-points): 7 s on 16 vCPUs (AMD EPYC).", "Our DFT code, r²SCAN single point with band energies (2 atoms, 7×7×7 k-mesh, bands at 4 k-points): 3 s on 4 vCPUs (Intel Xeon 6975P-C).", "Our DFT code, r²SCAN DFPT Γ-point phonons, permittivity and Born charges with their ground state (2 atoms, 6×6×6 k-mesh, further k-points of its own for the field's response): 8 s on 4 vCPUs (Intel Xeon Platinum 8488C).", "pydefect, finite-size charge corrections, 33 runs: 1 to 3 s each on 4 vCPUs, summing to 77 s.", "Its runs, timed or not, include those on the perfect crystal, and the semilocal search for the defect's structures."]}}